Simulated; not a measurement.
{"material": "amorphous SiO₂/largely crystalline HfO₂ with an oxide layer of 75% Yb and 25% Be", "family": "dipole layers between amorphous silica and largely crystalline hafnia", "design": {"dopant": "Be", "codopant": "Yb", "share": 75}, "added_cations_1e14_per_cm2": {"Be": 1.81, "Yb": 5.44}, "method": "Learned potentials made this structure. NEP89 quenched the two films, and PET-MAD relaxed them, and then, with every mass set to 25 u, melted the middle of the stack at 5000 K, held it at 3200 K for 4.5 ps, cooled it to 1400 K in 9 ps and then to 100 K, and relaxed it. r²SCAN in VASP at 420 eV (PAW, Γ point, dipole correction) then relaxed it for up to 12 steps, towards 0.12 eV/Å. Atoms tagged 0 stayed where the potentials put them, and those tagged 2 moved as one body. A threshold shift is the vacuum step of a blank, which is the same stack with a layer of HfO₂, less this stack's. The learned potential is poor for open 4f shells, so it melted Lu in place of Yb, and only the DFT relaxation tells the two apart. There Yb is trivalent, with its 4f electrons held in the core, so their levels are left out of the gap. Our DFT code has no PAW file of Eu, Gd or Yb with 4f in the core, so VASP calculated these cells. The undoped ones are our DFT code's.", "check_against_measurements": "This method missed its check: for six elements, differences between mean shifts were 0.32 V off, where 0.25 was allowed and predicting no change gives 0.44. That supports a large change's direction, and not its size. The other quantities are unchecked. No measured shift was compared for Be. No measured shift was compared for Yb.", "limits": "There is no silicon channel, gate metal or fixed charge, and the layer was put at the interface by hand. The potentials have no explicit long-range electrostatics. PET-MAD's energies favour large dipoles more than r²SCAN's do, so it probably exaggerates differences between layers. The slab's free faces can set its gap. The melt's height is fixed by an assumed volume for each oxide, which the added thickness mostly repeats.", "note": "This is one small glass. Its step scatters from glass to glass by 0.6 to 1.2 V, depending on the layer, so only the mean of many is a prediction. A state's shares are of its weight inside VASP's PAW spheres, and another division would give other shares.", "zero_of_the_shifts": "The blank only adds HfO₂ to HfO₂, which should shift nothing, yet its vacuum step lies 0.26 ± 0.05 V from that of the stack with no layer, for an unknown cause. So the zero of these shifts is unsure by about that much, and those from the blank were mostly more negative than the measured ones.", "threshold_shift_of_all_cells_V": {"mean": -0.31, "standard_error": 0.082, "cells": 125, "mean_from_the_stack_with_no_layer": -0.051}, "r2SCAN": {"vacuum_step_hafnia_less_silica_eV": -0.036, "slab_gap_eV": 4.074, "highest_filled_state_shares": {"O": 0.94, "Si": 0.0, "Hf": 0.06, "Yb": 0.0, "Be": 0.0}, "lowest_empty_state_shares": {"O": 0.39, "Si": 0.14, "Hf": 0.14, "Yb": 0.33, "Be": 0.0}, "threshold_shift_V": -1.548, "largest_force_left_eV_per_angstrom": 0.086, "dopants": {"Be": {"effective_coordination_number": 3.39, "oxygen_bond_angstrom": 1.606, "share_of_its_oxygens_on_Si": 0.29, "share_of_its_oxygens_on_Hf": 0.71}, "Yb": {"effective_coordination_number": 4.86, "oxygen_bond_angstrom": 2.173, "share_of_its_oxygens_on_Si": 0.38, "share_of_its_oxygens_on_Hf": 0.67}}, "Si_O_Si_bridges": 43, "oxygens_on_one_Si": 10, "O_O_bonds": 0}, "structure_from_the_learned_potentials": {"cell_angstrom": [10.5, 10.5, 29.0], "elements": "O O Si O O O O Si O O O Si O O O Si O Si Si O O O O O O O Si O Si Si O O O Si O O Si O Si O Si O O O O Si O O Si O Si O O O O Si O O Si O O Si Si O O Si Si O Si Si O O O Hf O Hf O Hf Hf Hf Hf Hf O O O O O Hf O O O O O O O Hf O Hf O Hf O Hf O O Hf O Hf O Hf O O O Hf O O O O Hf O O O O O Hf O Hf Hf O O O Hf O Hf O O O O Hf O Hf O O O O O Yb O Be O Be Yb O O O O Yb O Yb O Yb O Yb O", "tags": "0111011001111001111101001101100101010000011001100000110001111011000011011112221212222212111212112221222111221211112221221212112112111111222221211111111111111111111", "positions_angstrom": [[8.967, 6.445, 8.356], [9.927, 3.761, 12.728], [2.915, 3.34, 11.747], [6.016, 5.507, 11.783], [9.405, 0.626, 8.242], [0.592, 6.068, 12.379], [9.325, 5.017, 10.524], [9.169, 3.607, 6.487], [5.308, 5.463, 5.529], [5.514, 3.74, 13.835], [3.406, 4.512, 16.32], [6.154, 6.912, 10.991], [2.192, 0.118, 12.303], [7.286, 8.563, 8.12], [1.901, 3.538, 7.769], [0.914, 7.623, 12.826], [7.37, 10.071, 12.451], [2.053, 4.369, 9.152], [9.745, 10.487, 9.67], [2.965, 9.518, 9.936], [4.008, 9.13, 7.609], [3.654, 4.722, 9.317], [6.119, 5.39, 7.961], [0.86, 5.498, 9.03], [4.85, 10.4, 11.611], [8.95, 0.741, 10.831], [3.455, 10.267, 8.604], [4.93, 6.098, 14.226], [1.768, 9.788, 10.981], [6.698, 5.622, 6.409], [3.082, 10.198, 5.447], [0.766, 0.197, 10.106], [2.336, 0.606, 7.781], [5.816, 9.607, 12.588], [7.866, 4.524, 6.062], [0.686, 1.162, 14.424], [9.377, 0.523, 6.616], [7.292, 7.122, 6.054], [1.704, 3.716, 6.167], [3.676, 7.601, 5.314], [1.979, 0.696, 6.186], [2.22, 7.739, 13.742], [5.045, 6.89, 9.824], [3.804, 6.419, 7.493], [4.608, 0.813, 9.127], [2.054, 1.051, 13.608], [6.562, 1.609, 10.829], [8.884, 2.026, 6.163], [8.414, 7.812, 9.031], [9.402, 3.874, 8.072], [4.685, 5.792, 8.684], [0.396, 0.261, 6.038], [1.825, 3.569, 10.559], [2.232, 2.645, 13.068], [2.661, 4.949, 5.604], [9.754, 5.168, 8.977], [0.123, 4.007, 5.805], [8.526, 6.015, 12.886], [7.757, 1.102, 11.829], [3.565, 4.725, 12.286], [7.589, 7.343, 10.396], [7.172, 8.71, 6.486], [9.709, 5.238, 12.1], [4.065, 2.362, 11.199], [8.358, 9.813, 6.117], [4.127, 9.036, 5.992], [3.829, 6.07, 5.91], [2.122, 2.226, 5.61], [5.02, 5.004, 12.97], [5.019, 1.205, 10.643], [5.762, 9.239, 5.82], [9.497, 8.877, 9.531], [0.613, 5.273, 15.913], [7.081, 3.386, 18.118], [0.13, 9.35, 20.057], [3.812, 9.372, 22.152], [0.311, 5.491, 23.632], [2.059, 1.535, 23.255], [3.567, 8.263, 18.192], [7.308, 4.128, 22.162], [5.578, 6.032, 19.56], [2.06, 6.788, 23.26], [9.05, 5.538, 21.68], [7.312, 7.936, 23.686], [9.048, 0.287, 21.669], [0.31, 7.934, 23.682], [5.554, 2.209, 19.062], [0.31, 4.125, 22.157], [4.069, 9.57, 19.696], [0.492, 1.189, 18.876], [9.235, 9.522, 17.888], [5.563, 8.258, 21.871], [0.577, 2.526, 16.562], [2.059, 5.537, 21.676], [1.749, 9.284, 17.646], [0.276, 8.232, 18.41], [7.308, 2.683, 23.684], [7.31, 9.374, 22.152], [9.056, 3.012, 21.868], [9.043, 5.754, 19.572], [9.059, 8.258, 21.868], [0.309, 9.373, 22.153], [7.304, 0.241, 23.626], [0.344, 6.758, 19.825], [9.265, 0.255, 19.493], [7.371, 9.846, 19.968], [9.056, 1.537, 23.254], [5.558, 3.011, 21.87], [0.031, 2.999, 18.381], [5.561, 5.54, 21.678], [3.666, 4.189, 20.002], [5.333, 4.668, 18.093], [9.02, 5.576, 16.102], [5.63, 2.653, 16.509], [3.811, 0.238, 23.625], [2.062, 3.008, 21.865], [0.31, 2.681, 23.677], [5.654, 0.253, 19.448], [5.557, 0.288, 21.666], [3.81, 7.932, 23.682], [7.278, 4.422, 19.908], [2.06, 8.258, 21.868], [7.407, 6.98, 19.534], [5.562, 6.787, 23.265], [3.388, 1.393, 17.441], [5.334, 4.496, 15.704], [5.558, 1.534, 23.255], [9.319, 6.892, 17.765], [7.122, 4.899, 16.493], [0.302, 0.24, 23.625], [3.844, 3.241, 18.136], [8.996, 3.846, 14.974], [2.054, 5.587, 19.62], [2.086, 6.692, 17.783], [1.874, 4.119, 18.162], [0.188, 4.256, 20.051], [7.307, 5.491, 23.642], [9.059, 6.788, 23.264], [3.807, 2.68, 23.684], [3.81, 4.124, 22.159], [2.057, 0.285, 21.672], [3.701, 6.831, 19.796], [3.81, 5.49, 23.634], [5.412, 7.374, 17.964], [8.501, 2.007, 18.653], [4.903, 0.547, 16.024], [4.003, 8.988, 16.363], [1.95, 5.254, 16.831], [9.042, 4.418, 17.932], [8.681, 3.246, 13.576], [8.199, 7.904, 13.586], [3.114, 0.693, 14.775], [6.165, 10.192, 17.574], [1.184, 8.369, 11.396], [10.145, 8.328, 13.513], [7.403, 8.261, 17.659], [5.413, 9.621, 14.135], [4.016, 8.009, 14.575], [7.943, 2.043, 13.068], [0.586, 3.475, 14.668], [8.004, 7.35, 15.579], [1.577, 0.657, 16.592], [5.861, 8.002, 12.21]]}, "structure_after_r2SCAN": {"cell_angstrom": [10.5, 10.5, 29.0], "elements": "O O Si O O O O Si O O O Si O O O Si O Si Si O O O O O O O Si O Si Si O O O Si O O Si O Si O Si O O O O Si O O Si O Si O O O O Si O O Si O O Si Si O O Si Si O Si Si O O O Hf O Hf O Hf Hf Hf Hf Hf O O O O O Hf O O O O O O O Hf O Hf O Hf O Hf O O Hf O Hf O Hf O O O Hf O O O O Hf O O O O O Hf O Hf Hf O O O Hf O Hf O O O O Hf O Hf O O O O O Yb O Be O Be Yb O O O O Yb O Yb O Yb O Yb O", "tags": "0111011001111001111101001101100101010000011001100000110001111011000011011112221212222212111212112221222111221211112221221212112112111111222221211111111111111111111", "positions_angstrom": [[8.967, 6.445, 8.356], [9.856, 3.65, 12.691], [2.879, 3.248, 11.743], [5.998, 5.431, 11.771], [9.405, 0.626, 8.242], [0.571, 5.938, 12.288], [9.279, 4.964, 10.499], [9.169, 3.607, 6.487], [5.308, 5.463, 5.529], [5.478, 3.573, 13.77], [3.241, 4.247, 16.235], [6.158, 6.849, 11.002], [2.176, -0.025, 12.266], [7.286, 8.563, 8.12], [1.901, 3.538, 7.769], [0.922, 7.481, 12.728], [7.365, 9.96, 12.391], [2.05, 4.359, 9.159], [9.771, 10.464, 9.651], [2.982, 9.462, 9.91], [4.008, 9.13, 7.609], [3.648, 4.72, 9.306], [6.119, 5.39, 7.961], [0.86, 5.498, 9.03], [4.851, 10.348, 11.631], [8.983, 0.678, 10.836], [3.455, 10.267, 8.604], [4.892, 5.918, 14.231], [1.758, 9.678, 10.932], [6.698, 5.622, 6.409], [3.082, 10.198, 5.447], [0.796, 0.142, 10.067], [2.336, 0.606, 7.781], [5.81, 9.53, 12.595], [7.866, 4.524, 6.062], [0.602, 0.98, 14.337], [9.377, 0.523, 6.616], [7.292, 7.122, 6.054], [1.704, 3.716, 6.167], [3.676, 7.601, 5.314], [1.979, 0.696, 6.186], [2.285, 7.558, 13.554], [5.05, 6.872, 9.832], [3.804, 6.419, 7.493], [4.608, 0.813, 9.127], [1.996, 0.906, 13.563], [6.575, 1.513, 10.777], [8.884, 2.026, 6.163], [8.414, 7.812, 9.031], [9.402, 3.874, 8.072], [4.685, 5.792, 8.684], [0.396, 0.261, 6.038], [1.816, 3.51, 10.533], [2.171, 2.51, 13.029], [2.661, 4.949, 5.604], [9.754, 5.168, 8.977], [0.123, 4.007, 5.805], [8.51, 5.931, 12.888], [7.75, 0.996, 11.791], [3.539, 4.63, 12.27], [7.582, 7.334, 10.399], [7.172, 8.71, 6.486], [9.666, 5.134, 12.08], [4.059, 2.3, 11.204], [8.358, 9.813, 6.117], [4.127, 9.036, 5.992], [3.829, 6.07, 5.91], [2.122, 2.226, 5.61], [5.008, 4.87, 12.947], [5.018, 1.151, 10.656], [5.762, 9.239, 5.82], [9.513, 8.862, 9.496], [0.461, 5.06, 15.869], [6.914, 3.105, 18.04], [-0.077, 9.069, 19.955], [3.615, 9.071, 22.036], [0.113, 5.19, 23.516], [1.862, 1.235, 23.139], [3.389, 7.99, 18.1], [7.11, 3.827, 22.046], [5.376, 5.743, 19.466], [1.863, 6.487, 23.144], [8.853, 5.238, 21.564], [7.115, 7.635, 23.571], [8.851, -0.013, 21.553], [0.113, 7.633, 23.567], [5.386, 1.932, 18.952], [0.112, 3.824, 22.041], [3.899, 9.289, 19.582], [0.293, 0.896, 18.747], [9.056, 9.243, 17.797], [5.366, 7.957, 21.755], [0.446, 2.274, 16.498], [1.862, 5.236, 21.561], [1.577, 9.015, 17.591], [0.09, 7.961, 18.327], [7.11, 2.382, 23.569], [7.112, 9.073, 22.036], [8.859, 2.711, 21.752], [8.86, 5.464, 19.486], [8.862, 7.957, 21.752], [0.111, 9.072, 22.038], [7.107, -0.06, 23.51], [0.162, 6.474, 19.725], [9.072, -0.028, 19.389], [7.18, 9.542, 19.861], [8.858, 1.237, 23.138], [5.361, 2.711, 21.755], [-0.153, 2.722, 18.299], [5.364, 5.239, 21.562], [3.496, 3.925, 19.902], [5.155, 4.388, 17.992], [8.862, 5.338, 16.057], [5.499, 2.409, 16.412], [3.614, -0.063, 23.509], [1.864, 2.708, 21.75], [0.113, 2.38, 23.562], [5.471, -0.016, 19.377], [5.36, -0.012, 21.551], [3.613, 7.632, 23.566], [7.091, 4.129, 19.807], [1.863, 7.958, 21.752], [7.205, 6.668, 19.442], [5.364, 6.486, 23.149], [3.221, 1.151, 17.382], [5.192, 4.262, 15.67], [5.36, 1.233, 23.139], [9.127, 6.618, 17.714], [6.965, 4.689, 16.439], [0.104, -0.06, 23.509], [3.661, 2.99, 18.061], [8.895, 3.634, 14.939], [1.867, 5.326, 19.532], [1.927, 6.43, 17.702], [1.697, 3.861, 18.088], [-0.001, 3.967, 19.95], [7.109, 5.19, 23.526], [8.861, 6.488, 23.148], [3.609, 2.38, 23.568], [3.613, 3.824, 22.043], [1.86, -0.015, 21.556], [3.516, 6.563, 19.7], [3.612, 5.19, 23.518], [5.215, 7.083, 17.855], [8.321, 1.731, 18.569], [4.773, 0.326, 16.014], [3.828, 8.778, 16.283], [1.799, 5.008, 16.769], [8.881, 4.136, 17.845], [8.611, 3.12, 13.531], [8.223, 7.825, 13.604], [3.045, 0.522, 14.719], [6.0, 9.914, 17.524], [1.137, 8.258, 11.297], [10.19, 8.174, 13.5], [7.213, 7.993, 17.631], [5.437, 9.517, 14.151], [4.026, 7.853, 14.485], [7.892, 1.924, 13.035], [0.489, 3.274, 14.65], [7.916, 7.149, 15.526], [1.423, 0.399, 16.554], [5.817, 7.92, 12.224]]}, "run_times": ["melt and quench of 2 cells with the learned potential PET-MAD, 64 runs (163 atoms): 3,358 to 9,322 s each on 4 vCPUs (AMD EPYC).", "r²SCAN relaxation in VASP, 128 runs (163 atoms): 1,114 to 22,033 s each on 16 vCPUs (AMD EPYC, Intel Xeon).", "HSE06 single point in VASP, 4 runs (163 atoms): 1,211 to 2,397 s each on 16 vCPUs (AMD EPYC, Intel Xeon)."]}